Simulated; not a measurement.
{"formula": "Ba3PbI2", "space_group": "C2/c", "property": "Bader charges", "method": {"name": "r²SCAN+rVV10, with Bader's analysis of the density", "program": "our DFT code", "known_error": "In our tests on over 100 crystals, our DFT code's and VASP's mean charges of an element differed by 0.01 e in the median, and by about 0.3 e at most, in perchlorates, where our DFT code's match a calculation with all the electrons."}, "notes": ["A Bader charge is not an oxidation state: in a salt it's usually smaller, and in an alloy it also counts how the atoms share the space.", "Our own script averages the atoms' charges, and gives any maximum of the density on a bond between two like atoms of a non-metal or metalloid to those atoms.", "Electrons between the atoms, as in an electride, count as an atom's unless the density has a maximum there.", "The values leave out spin–orbit coupling."], "caution": "The crystal's structure or ground state is in some doubt; see the notes after the results.", "values": {"mean_charges_e": {"Ba": 1.28, "Pb": -2.09, "I": -0.88}, "mean_basin_volumes_Å3": {"Ba": 32.2, "Pb": 65.5, "I": 54.7}}, "structure": {"cell": {"a": 8.82, "b": 15.011, "c": 8.709, "beta": 109.58}, "sites": [["Ba", "4c", 0.25, 0.25, 0], ["Ba", "8f", 0.2227, 0.0754, 0.4963], ["Pb", "4e", 0, 0.9072, 0.25], ["I", "4e", 0, 0.2589, 0.25], ["I", "4e", 0, 0.5807, 0.25]], "relaxed_in": "r²SCAN+rVV10", "starting_structure": "a calculated one from the Open Quantum Materials Database"}, "ground_state": {"method": "r²SCAN+rVV10", "program": "our DFT code", "energy_above_hull_meV_per_atom": 0, "magnetic_order": "none"}, "notes_on_the_results": {"notes": ["The remaining notes are on the crystal's structure and ground state.", "The ground state's bands, in r²SCAN+rVV10, touch or overlap only slightly, and that functional can close a real gap.", "Spin–orbit coupling takes the ground state's density of states at the Fermi level from 0.06 to 0.15 per eV per atom."]}, "run_times": {"this_property": ["Our DFT code, r²SCAN+rVV10 single point with Bader charges (12 atoms, 192 k-points): 68 s on 16 vCPUs (Intel Xeon)."]}}